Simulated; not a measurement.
{"formula": "Ag4SeF2", "space_group": "Fdd2", "property": "orbital make-up of the electronic states", "method": {"name": "r²SCAN, with Löwdin's projections of the states", "program": "our DFT code", "known_error": "In our tests on 61 crystals, our DFT code and VASP agreed within 0.05 eV on a centre and 1 point on a share nine times in ten, but another choice of orbitals often changes a share by 10 to 60% of itself, and typically moves a centre by 0.1 eV, or by 0.3 for an early metal's d and 0.7 for a metal's p."}, "notes": ["Our DFT code projects the states on free atoms' orbitals, made orthogonal by Löwdin's method, and our own script averages over energy, so counts and shares are approximate.", "A shell's centre is the mean energy of the middle 80% of its filled states, over all its element's atoms, and its marks are the means around their 10% and 90% points. Its count includes its share of the bonds, so a formally empty shell has one too.", "What a shell has below the lowest energy that is counted, as in the 2s bands of N, O and F, is left out, so its count can be short.", "Energies are from the Fermi level, and states are counted down to −12 eV. A shell may have gaps between its marks, so its centre is a mean and needn't be a level. Weight in a distant band can pull a mark far out, and the centre too.", "Densities of states are of both spins, and are converged to about 5%, except beside narrow peaks and in dips. Those at the Fermi level are averaged over about 0.1 eV, so beside a steep edge they take in its tail.", "The rest of the states lies in shells that aren't named, such as most elements' outer s, or in no orbital, as between the atoms. Most metals' empty p shells aren't projected on, so their neighbours' counts and shares take in part of that weight.", "These states are calculated without spin–orbit coupling, which would split Se 4p.", "The remaining notes are on the crystal's structure and ground state.", "r²SCAN puts Cu's and Ag's filled d levels too high, so such a compound's gap is typically 0.6 to 1.1 eV too narrow, and can close."], "values": {"filled_shells": {"Ag 4d": {"electrons_per_atom": 9.9, "centre_eV": -3.28, "lower_mark_eV": -5.0, "upper_mark_eV": -2.0}, "Se 4p": {"electrons_per_atom": 4.8, "centre_eV": -3.26, "lower_mark_eV": -5.9, "upper_mark_eV": -0.5}, "F 2p": {"electrons_per_atom": 5.7, "centre_eV": -4.64, "lower_mark_eV": -5.8, "upper_mark_eV": -2.2}}, "states_at_the_fermi_level_per_eV_per_atom": 0.009, "mean_states_per_eV_per_atom_in_ranges_from_the_fermi_level": {"−1.5 to 0 eV": 0.41, "−0.3 to 0 eV": 0.18, "0 to 0.3 eV": 0.006, "0 to 1.5 eV": 0.048}, "shares_at_the_fermi_level_percent": {"Se 4p": 50, "Ag 4d": 38, "F 2p": 5, "the rest": 7}, "states_at_the_fermi_level_per_eV_per_atom_of_its_element": {"Ag 4d": 0.006, "Se 4p": 0.032, "F 2p": 0.002}}, "structure": {"cell": {"a": 9.685, "b": 13.895, "c": 7.446}, "sites": [["Ag", "16b", 0.0835, 0.0901, 0], ["Ag", "16b", 0.1172, 0.1652, 0.6313], ["Se", "8a", 0, 0, 0.7146], ["F", "16b", 0.1121, 0.0766, 0.3107]], "relaxed_in": "r²SCAN", "starting_structure": "a calculated one from the Alexandria database"}, "ground_state": {"method": "r²SCAN", "program": "our DFT code", "energy_above_hull_meV_per_atom": 16, "magnetic_order": "none"}, "notes_on_the_results": {"notes": ["Within 1.5 eV of the Fermi level the density of states, per eV and atom and averaged over about 0.1 eV, is highest (0.76) at −1.20 eV. Within 1.5 eV of the Fermi level it is lowest (0.005) at +0.10 eV."]}, "run_times": {"this_property": ["Our DFT code, r²SCAN single point with density of states (14 atoms, 7×7×7 k-mesh, 12×12×12 k-mesh for the density of states): 88 s on 16 vCPUs (AMD EPYC)."]}}